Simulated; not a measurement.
{"formula": "Rh2UO6", "space_group": "P4_2/mnm", "property": "relaxed structure and formation energy", "method": {"name": "r²SCAN", "program": "dft", "known_error": "On compounds of Pa to Cm in our tests, with or without rVV10, it missed over 50 measured formation enthalpies by 0.07 to 0.08 eV per atom and 147 volumes by 2.2% on average."}, "notes": ["A learned potential took the relaxation's first steps, and DFT finished it. No distortion of lower symmetry was looked for, except any that an order of spins or orbitals brings, so the crystal may be unstable against one.", "The values with spin–orbit coupling rest on a further run, with no atom moved. All the others leave it out. With Pa to Cm we haven't tested the coupling's effect on the formation energy against measurement, and it can differ much between functionals and between programs.", "The hull is built from a list of measured and predicted phases of these elements, in the same method. Most of those were relaxed by a learned potential and then loosely by DFT, which in a few left the potential's cell as it was.", "In our tests the cohesive energies of 22 transition metals missed by 0.4 eV per atom on average, and a compound carries its elements' errors in proportion.", "In our tests the cohesive energies of Th to Cm missed by up to 1 eV per atom.", "A label such as O1 counts that element's sites, in the structure's order.", "The formation energy is relative to fcc Rh, α-U and O₂ molecules.", "Our list of phases has no other structure of this formula, so none was compared.", "Uranium has no stable isotope, so this crystal is radioactive.", "Where empty 5f levels set the gap, that in r²SCAN can be far narrower than a hybrid functional's, and we haven't tested it against measurement.", "With spin–orbit coupling a gap in r²SCAN is usually too narrow, so it needn't be nearer the real one than the gap without."], "caution": "Some of these results are doubtful; see the notes after them.", "values": {"formation_energy_eV_per_atom": -1.988, "energy_above_hull_meV_per_atom": 0, "cohesive_energy_eV_per_atom": 5.7, "band_gap_eV": 0.65, "gap_is_direct": false, "least_direct_gap_eV": 0.72, "density_g_per_cm3": 8.43, "volume_Å3_per_atom": 11.81, "magnetic_order": "none", "formation_energy_with_spin_orbit_eV_per_atom": -2.019, "band_gap_with_spin_orbit_eV": 0.5, "least_direct_gap_with_spin_orbit_eV": 0.57, "dimensions_of_bonding": 3, "is_polar": false, "nearest_neighbours_Å": {"Rh–O": 2.01, "U–O": 2.08}, "neighbours": {"Rh": "6 O (2 at 2.01, 2 at 2.03 and 2 at 2.04 Å) [RhO₆ octahedron, angles 77 to 100°]", "U": "6 O (4 at 2.08 and 2 at 2.11 Å) [UO₆ octahedron, angles 82 to 98°]", "O1": "2 Rh at 2.03 Å and 1 U at 2.11 Å", "O2": "2 Rh at 2.01 and 2.04 Å and 1 U at 2.08 Å"}, "shortest_distances_of_other_pairs_Å": {"Rh–U": 3.09, "Rh–Rh": 3.18}, "lowest_mixture_of_other_formulas": [{"formula": "U3O8", "space_group": "Cmcm", "share_of_atoms": 0.407, "formation_energy_eV_per_atom": -3.439}, {"formula": "Rh2O3", "space_group": "Pbcn", "share_of_atoms": 0.37, "formation_energy_eV_per_atom": -0.894, "structure_is_from": "the Materials Project"}, {"formula": "RhO2", "space_group": "P4_2/mnm", "share_of_atoms": 0.222, "formation_energy_eV_per_atom": -0.956, "structure_is_from": "the Materials Project"}], "energy_above_that_mixture_meV_per_atom": -43}, "structure": {"cell": {"a": 4.765, "c": 9.367}, "sites": [["Rh", "4e", 0, 0, 0.3304], ["U", "2a", 0, 0, 0], ["O", "4f", 0.3131, 0.3131, 0], ["O", "8j", 0.2985, 0.2985, 0.3322]], "relaxed_in": "r²SCAN", "before_relaxation": {"source": "a calculated one from the Materials Project", "space_group": "P4_2/mnm", "cell": {"a": 4.765, "c": 9.367}, "sites": [["Rh", "4e", 0, 0, 0.3304], ["U", "2a", 0, 0, 0], ["O", "4f", 0.3126, 0.3126, 0], ["O", "8j", 0.2985, 0.2985, 0.3324]]}}, "notes_on_the_results": {"notes": ["With a gap as narrow as this crystal's, r²SCAN can put the wrong valley lowest, as it does in Ge.", "Through its 6 O, Rh shares edges with 1 Rh and 1 U, and corners with 4 Rh (Rh–O–Rh 131°) and 4 U. Through its 6 O, U shares edges with 2 Rh, and corners with 8 Rh.", "The relaxed crystal is itself among the listed phases, one from the Materials Project, and the Materials Project or the COD lists a sample in its space group.", "No moments survive from a start with parallel spins.", "The band gap is indirect, from a point near k = (0.4, 0, 0) to M. The least direct gap lies at a point near k = (0.4, 0, 0). Here k is in the reciprocal axes of the conventional cell.", "Spin–orbit coupling changes the gap by at most a third, and on average narrows the direct gaps by under a third of the least one, so the bands are taken not to be inverted by it."]}, "run_times": {"relaxation_and_ground_state": ["r²SCAN single point, 4 runs (18 atoms): from 13 s (64 k-points) to 27 s (75 k-points, spin-polarised) on 4 vCPUs (AMD EPYC), summing to 83 s.", "r²SCAN relaxation (18 atoms, 100 k-points, 7 steps): 30 s on 16 vCPUs (AMD EPYC).", "r²SCAN single point with band energies (18 atoms, 100 k-points, bands at 66 k-points): 10 s on 16 vCPUs (AMD EPYC).", "r²SCAN single point with band energies (18 atoms, 100 k-points, bands at 18 k-points): 17 s on 4 vCPUs (AMD EPYC).", "r²SCAN+SOC single point with band energies, 2 runs (18 atoms, 64 k-points): 44 s (bands at 12 k-points) and 4.0 min (with a search for the band edges over many further k-points) on 16 vCPUs (AMD EPYC).", "Together these used 93 vCPU-minutes."]}}